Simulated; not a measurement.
{"formula": "PHS2", "space_group": "Pna2_1", "property": "refractive index and optical absorption", "method": {"name": "r²SCAN+rVV10 by independent particles, moved to HSE06's gap, without excitons, local fields, phonons or spin–orbit coupling", "program": "dft", "known_error": "In our tests on 54 crystals with direct gaps over 1.2 eV, it missed the refractive index measured below the gap by 3% on average, while Abbe numbers were about a quarter too high, and absorption near the edge was often only half the measured."}, "notes": ["Local fields would lower the index and the absorption most for light polarised perpendicular to its chains.", "The onsets share the error of HSE06's gap. In our tests on 150 semiconductors to which it gave 1 to 4 eV, HSE06 missed the measured gap by 0.3 eV on average, and was up to about 1 eV too narrow in ionic ones.", "Coordinates of k are in the reciprocal axes of the conventional cell.", "The remaining notes are on the crystal's structure and ground state.", "The gap in r²SCAN+rVV10 is typically 20 to 30% too narrow, by our tests."], "caution": "The crystal's structure or ground state is in some doubt; see the notes after the results.", "values": {"refractive_index_at_long_wavelengths": 2.27, "electronic_permittivity": 5.15, "refractive_index_at_589_nm": 2.38, "refractive_index_at_589_nm_by_polarisation": {"along a": 2.24, "along b": 2.5, "along c": 2.39}, "birefringence_at_long_wavelengths": 0.222, "birefringence_at_589_nm": 0.26, "abbe_number": 16, "onset_of_direct_absorption_at_1_per_μm_eV": 3.6, "onset_above_band_gap_eV": 0.13, "onset_of_direct_absorption_at_10_per_μm_eV": 3.85, "direct_absorption_at_589_nm_per_μm": 0, "efficiency_of_an_ideal_solar_cell_0.5_μm_thick_by_direct_absorption_percent": 0.8}, "structure": {"cell": {"a": 8.565, "b": 8.41, "c": 4.336}, "sites": [["P", "4a", 0.0914, 0.126, 0], ["H", "4a", 0.121, 0.419, 0.1412], ["S", "4a", 0.0139, 0.3216, 0.2725], ["S", "4a", 0.1324, 0.9351, 0.3114]], "relaxed_in": "r²SCAN+rVV10", "starting_structure": "a calculated one from the Alexandria database"}, "ground_state": {"method": "r²SCAN+rVV10", "program": "dft", "energy_above_hull_meV_per_atom": 27, "magnetic_order": "none"}, "notes_on_the_results": {"notes": ["Every transition is moved up by 0.74 eV, which makes the least direct gap 3.60 eV, as in HSE06. The band gap in HSE06 is 3.48 eV, and without phonons nothing is absorbed between the two.", "The transition across r²SCAN+rVV10's least direct gap, at a point near k = (0.29, 0.11, 0), is weak: its Kane energy 2|p|²/m is 0.32 eV, as a mean over polarisations (0.20 along a, 0.17 along b and 0.59 along c). The first transition at that point whose mean Kane energy is 1 eV or more lies 0.89 eV higher.", "The polarisations' onsets lie close together: their spread, from where one reaches 1 per μm to where all do, is 0.02 eV.", "Up to 11 eV, the mean ε₂, smoothed by 0.1 eV, has peaks of 8.3 at 5.5 eV, 6.8 at 6.3 eV and 6.5 at 8.9 eV.", "The remaining notes are on the crystal's structure and ground state.", "The crystal's relaxation moved far from the starting structure."]}, "run_times": {"this_property": ["HSE06 single point with band energies (16 atoms, 32 k-points, bands at 2 k-points): 24 s on 16 vCPUs (Intel Xeon).", "r²SCAN+rVV10 single point with independent-particle optics (16 atoms, 60 k-points, 30-point k-mesh for the optics, 97 bands, k·p interpolation between the k-points): 60 s on 4 vCPUs (Intel Xeon).", "r²SCAN+rVV10 single point with independent-particle optics (16 atoms, 60 k-points, 1 k-point for the optics, 29 empty bands): 48 s on 4 vCPUs (Intel Xeon).", "Together these used 14 vCPU-minutes."]}}